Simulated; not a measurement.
{"formula": "Sn2AsSe", "space_group": "R-3m", "property": "Mössbauer parameters", "of": {"nucleus": "119Sn"}, "method": {"name": "r²SCAN+rVV10", "program": "dft", "known_error": "In our tests its isomer shifts missed 27 measured ones by 0.12 mm/s on average, and its splittings were typically a quarter off, and too large for tin(II)."}, "notes": ["The parameters are for atoms at rest. Velocities are for the γ ray of 23.87 keV. The splitting has the sign of eQVzz, for the excited level's tabulated quadrupole moment Q of −132 mb (Stone, IAEA, INDC(NDS)-0833, 2021).", "The isomer shift is against CaSnO₃ or SnO₂, from the density at the nucleus by a straight line that is fitted to the measured shifts of 27 sites. How well it ranks similar crystals hasn't been tested.", "Spin–orbit coupling is left out, which can move the gradients at and beside Sn. In our tests it moved some heavy elements' by next to nothing, and Bi's in Bi₂Se₃ by over half."], "structure": {"cell": {"a": 4.116, "c": 20.321}, "sites": [["Sn", "6c", 0, 0, 0.2547], ["As", "3a", 0, 0, 0], ["Se", "3b", 0, 0, 0.5]], "relaxed_in": "r²SCAN+rVV10", "starting_structure": "a calculated one from the Alexandria database"}, "values": {"sites": {"Sn": {"isomer_shift_mm_per_s": 3.01, "quadrupole_splitting_mm_per_s": -0.13, "Vzz_1e21_V_per_m2": 1.55, "asymmetry": 0, "Vzz_axis": "along c"}}}, "ground_state": {"method": "r²SCAN+rVV10", "program": "dft", "energy_above_hull_meV_per_atom": 56, "magnetic_order": "none"}, "notes_on_the_results": {"notes": ["At Sn, a coarser mesh of k-points changes the quadrupole splitting by 0.01 mm/s.", "By Löwdin's projections, Sn's valence shell holds 1.70 s and 1.96 p electrons, of which the p orbital along the axis of Vzz holds 0.64 electrons, and the two across it 0.66 each on average. These counts move charge from anions to cations, so they compare only between sites with like neighbours, and to about 0.03 electron. In our tests an imbalance of under 0.2 electron followed the gradient poorly. In a few test crystals an s electron was worth about +3.6 mm/s of shift, and a p electron −0.4."]}, "run_times": {"this_property": ["r²SCAN+rVV10 single point with electric field gradients, 2 runs (4 atoms): 7 s (4,000 k-points) and 10 s (10,976 k-points) on 16 vCPUs.", "r²SCAN+rVV10 single point (4 atoms, 2,048 k-points): 14 s on 4 vCPUs (AMD EPYC).", "Together these used 5.5 vCPU-minutes."]}}